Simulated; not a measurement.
{"formula": "V12CoSn3", "space_group": "Pmmm", "property": "Mössbauer parameters", "of": {"nucleus": "119Sn"}, "method": {"name": "r²SCAN", "program": "dft", "known_error": "In our tests its isomer shifts missed 27 measured ones by 0.12 mm/s on average, and its splittings were typically a quarter off, and too large for tin(II)."}, "notes": ["The parameters are for atoms at rest. Velocities are for the γ ray of 23.87 keV. The splitting has the sign of eQVzz, for the excited level's tabulated quadrupole moment Q of −132 mb (Stone, IAEA, INDC(NDS)-0833, 2021). A site's number counts its element's sites in the structure's order.", "The hyperfine field rests on the calculated magnetic order, leaves out its orbital and dipolar parts, and isn't given as a value. At Sb in Pd₂MnSb it was 15% too large (Phys. Rev. C 13, OSTI 7362589).", "The isomer shift is against CaSnO₃ or SnO₂, from the density at the nucleus by a straight line that is fitted to the measured shifts of 27 sites. How well it ranks similar crystals hasn't been tested.", "Spin–orbit coupling is left out, which can move the gradients at and beside Sn. In our tests it moved some heavy elements' by next to nothing, and Bi's in Bi₂Se₃ by over half.", "The gradients are those of the magnetic state, whose order, uneven filling of the orbitals or slight distortion can give a site a gradient or an asymmetry that the structure's symmetry forbids.", "The remaining notes are on the crystal's structure and ground state.", "r²SCAN puts the magnetic metals Cr, Fe and Co too low in energy beside many of their compounds, so one that has been made can seem unstable, most of all where that element is among its competing phases.", "r²SCAN can give a metal moments that are too large, or that the real one lacks, and can choose the wrong order."], "caution": "The crystal's structure or ground state is in some doubt; see the notes after the results.", "values": {"sites": {"Sn1": {"isomer_shift_mm_per_s": 1.45, "quadrupole_splitting_mm_per_s": -0.46, "Vzz_1e21_V_per_m2": 5.5, "asymmetry": 0.1, "Vzz_axis": "along c", "contact_hyperfine_field_T": null}, "Sn2": {"isomer_shift_mm_per_s": 1.47, "quadrupole_splitting_mm_per_s": -0.13, "Vzz_1e21_V_per_m2": 1.59, "asymmetry": 0.04, "Vzz_axis": "at 39° to its shortest bond (to V)", "contact_hyperfine_field_T": null}}, "mean_isomer_shift_mm_per_s": 1.46}, "structure": {"cell": {"a": 4.907, "b": 4.887, "c": 9.772}, "sites": [["V", "2m", 0, 0.2658, 0], ["V", "2n", 0, 0.2465, 0.5], ["V", "2s", 0.5, 0, 0.1131], ["V", "2s", 0.5, 0, 0.3676], ["V", "4x", 0.2588, 0.5, 0.2335], ["Co", "1f", 0.5, 0.5, 0], ["Sn", "1h", 0.5, 0.5, 0.5], ["Sn", "2q", 0, 0, 0.2471]], "relaxed_in": "r²SCAN", "starting_structure": "a guess, made by putting other elements into a known structure and scaling its cell"}, "ground_state": {"method": "r²SCAN", "program": "dft", "energy_above_hull_meV_per_atom": 63, "magnetic_order": "antiferromagnetic"}, "notes_on_the_results": {"notes": ["At Sn1 the calculation gives a contact hyperfine field of zero.", "At Sn2 the calculation gives a contact hyperfine field of zero.", "By Löwdin's projections, Sn1's valence shell holds 1.34 s and 3.44 p electrons, of which the p orbital along the axis of Vzz holds 1.13 electrons, and the two across it 1.15 each on average; Sn2's valence shell holds 1.33 s and 3.39 p electrons, of which the p orbital along the axis of Vzz holds 1.12 electrons, and the two across it 1.13 each on average. These counts move charge from anions to cations, so they compare only between sites with like neighbours, and to about 0.03 electron. In our tests an imbalance of under 0.2 electron followed the gradient poorly. In a few test crystals an s electron was worth about +3.6 mm/s of shift, and a p electron −0.4.", "The remaining notes are on the crystal's structure and ground state.", "In its magnetic order, a distortion shifts atoms by up to 0.02 Å, which is averaged out in the structure that is given."]}, "run_times": {"this_property": ["r²SCAN single point with electric field gradients, 2 runs (32 atoms, spin-polarised): 3.7 min (224 k-points) and 4.0 min (144 k-points) on 16 vCPUs (AMD EPYC).", "r²SCAN single point (32 atoms, 192 k-points, spin-polarised): 4.8 min on 16 vCPUs (AMD EPYC).", "Together these used 3.3 vCPU-hours."]}}